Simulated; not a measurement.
{"material": "amorphous Hf₈₀Sc₁₄Y₆ oxide", "family": "amorphous high-κ oxides", "design": {"base": "Hf", "second": "Y", "second_percent": 6, "third": "Sc", "third_percent": 14, "fourth": null, "fourth_percent": 0, "nitrogen": 0}, "nominal_atomic_percent": {"Hf": 27.59, "O": 65.52, "Sc": 4.83, "Y": 2.07}, "method": "One cell of this glass, which learned potentials quenched from the melt and DFT then relaxed. One cell's values scatter about the glass's. Springs kept the hot anions from pairing. So fast a quench leaves more disorder than a real glass has, and the composition may really crystallise or unmix. VASP then calculated the cells in r²SCAN+rVV10 at one k-point, without spin. A cell counts as relaxed if no force is over 0.15 eV/Å. A learned potential proposes how the ions follow a strain or a field, and directions in which it slides are pinned. That can leave one cell's modulus a fifth too high. The moduli are Voigt's averages, an upper bound. Neighbours are counted within 1.32 times the cation's usual distance to its three nearest anions, and their means are over the cations. The mean bond length averages each kind of bond's median. The formation energy is from the elements' crystals and molecules, whose runs had their own cutoff and k-meshes, with no correction. The electrons' responses are plain r²SCAN's. The spectrum is of independent electrons on a finer mesh, with the empty bands raised by HSE06's shift. Tauc's line is fitted where α is 30,000 to 200,000 per cm, and no gap is given where it ends well below the cells' lowest transitions. The index is at 633 nm, from ε∞ in a finite field, with that spectrum's dispersion.", "check_against_measurements": {"summary": "Against measurements on dense films and bulk glasses of oxides and oxynitrides, this method's mean error, and its root-mean-square error in a change, were: density 1% low and 5% (45 cases); Young's modulus 18% low and 21% (29 cases); index 1% high and 3% (34 cases); dielectric constant κ 3% low and 37% (76 cases); Tauc gap 13% low and 23% (31 cases, and 1 with no value). Over amorphous materials of all sorts, they were 1% high and 2% for 50 bond lengths, and 1% high and 13% for 53 coordination numbers. No formation energy or thermal conductivity was compared.", "properties": {"density": {"bar": "met", "least_change_taken_as_resolved": "12%"}, "Young's modulus": {"bar": "missed, with an error in a change of 21% (23% among films), against a bar of 11% and 64% for predicting no change", "least_change_taken_as_resolved": "26%"}, "refractive index": {"bar": "missed, with an error in a change of 4.1% among films, against a bar of 3.5% and 19% for predicting no change", "least_change_taken_as_resolved": "7%"}, "dielectric constant κ": {"bar": "missed, with an error in a change of 37% (45% among films), against a bar of 15% and 90% for predicting no change", "least_change_taken_as_resolved": "57%"}, "Tauc gap": {"bar": "missed, with an error in a change of 23%, against a bar of 9% and 39% for predicting no change", "least_change_taken_as_resolved": "26%"}, "mean bond length": {"bar": "missed, with an error in a change of 2.7% among films, against a bar of 2% and 22% for predicting no change", "least_change_taken_as_resolved": "4%"}, "mean coordination number": {"bar": "missed, with an error in a change of 13% (15% among films), against a bar of 10% and 69% for predicting no change", "least_change_taken_as_resolved": "17%"}}}, "atoms_in_the_cell": {"Hf": 28, "O": 65, "Sc": 4, "Y": 2}, "density_g_per_cm3": 8.594, "youngs_modulus_gpa": 152.788, "mean_coordination": 6.382, "mean_bond_length_angstrom": 2.135, "formation_energy_ev_per_atom": -3.729, "static_dielectric_constant": 19.103, "refractive_index": 2.077, "tauc_gap_ev": 5.348, "bulk_modulus_gpa": 128.411, "shear_modulus_gpa": 58.688, "electronic_dielectric_constant": 4.189, "hse06_gap_between_levels_at_gamma_ev": 5.282, "failures": [], "structure_from_the_learned_potential": {"cubic_cell_side_angstrom": 10.756, "positions_angstrom": {"Hf": [[1.464, 5.394, 1.008], [8.5, 9.096, 9.818], [10.709, 0.442, 4.277], [8.342, 7.184, 5.2], [0.451, 0.591, 8.723], [5.974, 1.481, 8.101], [10.329, 3.054, 6.245], [4.286, 5.953, 9.727], [4.626, 3.188, 1.884], [9.585, 8.238, 2.142], [8.571, 3.263, 3.171], [5.705, 1.746, 4.946], [0.994, 8.21, 10.376], [9.355, 0.802, 1.231], [9.939, 3.498, 10.04], [1.191, 5.289, 8.368], [6.874, 3.649, 10.467], [5.802, 8.703, 3.998], [2.655, 2.471, 10.343], [1.565, 2.778, 2.926], [0.384, 5.763, 4.82], [3.446, 7.045, 6.657], [3.555, 5.903, 3.704], [3.266, 10.299, 4.931], [4.057, 8.244, 1.509], [7.044, 6.305, 2.084], [8.682, 0.076, 6.743], [6.187, 8.702, 7.549]], "O": [[1.251, 9.37, 8.729], [2.938, 2.032, 1.617], [8.549, 5.051, 2.326], [0.953, 3.371, 0.892], [9.72, 9.923, 8.292], [10.001, 6.781, 6.36], [3.733, 1.521, 5.345], [5.051, 10.378, 7.686], [0.368, 7.178, 1.309], [5.212, 6.914, 2.987], [10.001, 7.146, 3.854], [1.39, 3.179, 8.908], [10.212, 1.457, 10.27], [7.856, 1.313, 2.61], [1.83, 0.199, 3.727], [7.704, 8.938, 6.079], [9.239, 1.549, 5.183], [5.389, 2.993, 6.677], [10.215, 9.465, 0.34], [7.493, 6.033, 6.777], [2.846, 8.991, 0.12], [1.969, 0.665, 10.123], [7.415, 2.374, 9.048], [2.766, 9.076, 6.424], [3.231, 5.142, 7.987], [1.004, 2.333, 4.937], [7.082, 5.962, 4.265], [5.276, 1.7, 2.966], [9.834, 1.626, 7.605], [5.558, 2.088, 0.39], [5.213, 7.06, 0.38], [8.652, 2.87, 0.855], [0.177, 5.212, 10.195], [6.97, 1.061, 6.373], [6.917, 3.333, 4.385], [1.572, 7.025, 7.458], [7.38, 7.716, 8.879], [1.163, 4.462, 6.348], [8.367, 4.883, 9.978], [7.819, 10.553, 0.382], [2.867, 6.597, 1.942], [9.624, 4.264, 4.781], [3.407, 4.381, 0.31], [4.033, 1.926, 8.835], [3.475, 3.925, 3.397], [5.585, 9.508, 1.987], [5.689, 4.702, 9.307], [7.714, 8.199, 3.354], [10.324, 9.883, 5.765], [7.345, 10.302, 8.438], [10.105, 7.538, 9.077], [6.075, 4.563, 1.497], [9.861, 10.149, 2.773], [1.099, 4.816, 3.09], [9.946, 4.35, 7.986], [4.5, 7.609, 8.361], [1.906, 0.899, 7.382], [4.426, 5.526, 5.536], [2.183, 6.497, 10.039], [5.387, 10.478, 4.71], [8.172, 7.632, 0.861], [10.41, 2.002, 2.742], [3.702, 8.798, 3.595], [2.18, 6.7, 4.888], [5.242, 7.979, 5.847]], "Sc": [[8.701, 6.1, 8.417], [0.194, 8.461, 7.229], [6.297, 4.802, 5.755], [6.308, 0.563, 1.593]], "Y": [[3.01, 2.852, 6.92], [3.225, 10.211, 8.7]]}}, "structure_relaxed_by_dft": {"cubic_cell_side_angstrom": 10.731, "positions_angstrom": {"Hf": [[1.326, 5.372, 1.111], [8.532, 9.129, 9.81], [10.64, 0.428, 4.311], [8.218, 7.197, 5.128], [0.724, 0.626, 8.469], [6.109, 1.518, 8.153], [10.296, 3.117, 6.166], [4.248, 5.903, 9.834], [4.469, 3.026, 1.611], [9.458, 8.213, 2.146], [8.575, 3.263, 3.084], [5.729, 1.786, 4.904], [0.972, 8.186, 10.347], [9.491, 0.824, 1.237], [9.515, 3.158, 9.437], [1.238, 5.122, 8.362], [7.012, 3.886, 0.048], [5.629, 8.79, 4.028], [1.832, 2.586, 10.564], [1.775, 2.552, 3.177], [0.43, 5.89, 4.923], [3.449, 6.971, 6.659], [3.366, 5.763, 3.658], [3.176, 10.469, 5.149], [3.935, 8.324, 1.628], [6.724, 6.421, 2.041], [8.672, 0.059, 6.785], [6.196, 8.63, 7.527]], "O": [[1.343, 9.317, 8.695], [2.838, 1.813, 1.518], [8.018, 4.814, 1.898], [0.978, 3.416, 1.521], [9.798, 9.979, 8.346], [9.86, 6.873, 6.342], [3.718, 1.761, 5.174], [5.18, 10.31, 7.658], [0.181, 7.053, 1.239], [4.996, 6.995, 3.091], [9.854, 7.09, 3.802], [1.458, 2.916, 8.463], [10.608, 1.561, 10.305], [7.928, 1.338, 2.629], [1.828, 0.376, 3.736], [7.75, 8.98, 6.125], [9.228, 1.506, 5.287], [5.521, 3.048, 6.629], [10.223, 9.446, 0.396], [7.403, 6.033, 6.692], [2.797, 8.961, 0.144], [2.141, 0.726, 9.873], [7.553, 2.612, 9.066], [2.954, 8.963, 6.484], [3.276, 5.118, 8.031], [0.979, 2.27, 5.079], [7.058, 5.912, 4.1], [5.296, 1.719, 2.89], [9.817, 1.766, 7.736], [5.825, 2.147, 0.355], [5.169, 7.134, 0.496], [8.73, 2.723, 0.707], [0.423, 4.391, 10.158], [6.992, 1.067, 6.366], [6.991, 3.31, 4.342], [1.514, 6.895, 7.396], [7.425, 7.741, 8.861], [1.174, 4.51, 6.264], [8.475, 4.924, 9.857], [7.922, 10.579, 0.407], [2.836, 6.562, 1.833], [9.651, 4.285, 4.633], [3.172, 4.2, 0.155], [4.237, 1.786, 8.648], [3.48, 3.779, 3.257], [5.541, 9.543, 1.994], [5.758, 4.801, 9.482], [7.551, 8.257, 3.376], [10.391, 9.875, 5.853], [7.409, 10.363, 8.504], [10.107, 7.503, 9.091], [5.614, 4.699, 1.466], [9.828, 10.087, 2.814], [1.314, 5.034, 3.302], [9.916, 4.453, 7.798], [4.508, 7.553, 8.407], [2.146, 0.624, 7.043], [4.31, 5.413, 5.464], [1.974, 6.395, 10.018], [5.264, 10.512, 4.89], [8.039, 7.65, 0.882], [10.39, 1.93, 2.842], [3.58, 9.026, 3.624], [2.212, 6.853, 4.883], [5.349, 7.835, 5.828]], "Sc": [[8.654, 6.146, 8.311], [0.196, 8.404, 7.269], [6.246, 4.804, 5.63], [6.394, 0.593, 1.59]], "Y": [[3.23, 2.863, 7.023], [3.401, 10.075, 8.742]]}}, "run_times": ["melt and quench on the learned potential PET-MAD-S 1.6 (with VASP's single points, to correct its pressure), 6 runs (99 to 101 atoms): 6,806 to 11,150 s each on 4 vCPUs (AMD EPYC).", "r²SCAN+rVV10 relaxation in VASP, 6 runs (99 to 101 atoms): 392 to 2,817 s each on 16 vCPUs (AMD EPYC, Intel Xeon).", "r²SCAN response to a field in VASP, 4 runs (99 to 101 atoms): 1,156 to 2,611 s each on 16 vCPUs (AMD EPYC, Intel Xeon).", "r²SCAN+rVV10 force constants in VASP, 4 runs (99 to 101 atoms): 679 to 839 s each on 16 vCPUs (AMD EPYC, Intel Xeon).", "r²SCAN+rVV10 elastic constants in VASP, 6 runs (99 to 101 atoms): 1,111 to 3,958 s each on 16 vCPUs (AMD EPYC, Intel Xeon).", "HSE06 levels in VASP, 4 runs (99 to 101 atoms): 263 to 504 s each on 16 vCPUs (AMD EPYC).", "r²SCAN optical spectrum in VASP, 4 runs (99 to 101 atoms): 639 to 1,094 s each on 16 vCPUs (AMD EPYC)."]}